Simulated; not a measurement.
{"fragment": "SiH2CH3", "formula": "SiCH5", "covered_by": "CO*, 9 in the cell, or 7.8 a nm²", "face": "NiSi₂(111)", "about": "Part of a network of reactions for the thermal atomic layer deposition of NiSi2 on itself. The slab was cut from the crystal at rev-vdW-DF2's lattice (a = 5.437 Å), and is 10.9 Å thick, with its lowest 50% of atoms held and Si outermost. In rev-vdW-DF2 it had the lowest surface energy of 18 endings of 9 low-index faces that aren't polar, each in its smallest cell, at chemical potentials midway between those of the film's equilibria with its two neighbouring solids. In rev-vdW-DF2's tests of this slab with Cl, CO and an adatom, a finer k-mesh than the energies' moved an energy of adsorption by up to 0.02 eV (2.5%), a wider cell (where the site was the same) by 0.009 eV (1.1%), and more held layers by 0.01 eV (1.2%), where the percentages are of those energies' mean size.", "method": "Plane-wave PAW DFT in our DFT code. rev-vdW-DF2 made the structures and vibrations, from starts that learned potentials proposed, and r²SCAN+rVV10, optB88-vdW and RPBE are single points on those structures. optB88-vdW is close kin to rev-vdW-DF2, so their agreement shows little. RPBE has no dispersion, so it binds large fragments too weakly, to the slab and to each other. A star marks what is adsorbed. Energies are electronic, with no zero-point energy unless they say so. PET-MAD ran with D3 dispersion. The slab is Ni36Si72, with its lowest 54 atoms held, in a cell of 1.15 nm² by 27.5 Å, with a dipole correction. Its k-mesh is 2×2 shifted for structures and 3×3 shifted for energies, which are extrapolated from a Gaussian smearing of 0.2 eV. Each energy had a search for lower electronic states. rev-vdW-DF2's also tested for a magnet, and the other methods have spin only where it found one. In a bond or a structure the slab's atoms are marked (s) and the layer's (l), and z is from the slab's highest atom under the layer alone. Atoms count as bonded within 1.22 times the sum of their covalent radii plus 0.1 Å, and hollows of different stacking aren't told apart. Wavenumbers are with the slab held still, so by the reduced mass the stretch of a bond to one of its atoms is too low, by up to about half where that atom is much the lighter. The layer is held still too, so the stretch of a heavy atom's bond to one of its light atoms can be several times too low. The layer's copies are spectators, and whatever the equation names is added to them. Every structure has that same count, which stay whole on the slab but are arranged anew, and its energy is taken against the layer alone, as its own search arranged it, which needn't be the lowest way. What is added can squeeze the spectators into the rest of a small cell, which can cost more than on a wide face at this coverage. Only a metal atom that is added, bare or in a complex, may bond to spectators, and not if one of its ligands is their like. Any other bond to one counts as another species, and so as another step. Whether such a layer would form, or last at a process's temperature, isn't tested here.", "the_layer_alone_in_rev-vdW-DF2": {"copies_by_their_bonds": {"C to 1 Si": 5, "C to 1 Ni and 1 Si": 4}}, "known_errors": ["Against 9 binding energies of H, O and small molecules on Ru, Rh and Ir, derived from measurements, the mean absolute error was 0.33 eV (29% of the mean size) in rev-vdW-DF2, 0.49 (43%) in r²SCAN+rVV10, 0.33 (29%) in optB88-vdW and 0.29 (25%) in RPBE. In rev-vdW-DF2, all of them were too strong. RPBE's error is mostly that of NH₃ and two alkanes, which it binds too weakly or not at all. In rev-vdW-DF2, 7 differences between them of over 0.2 eV (0.61 on average) were 25% off, and 100% had the right sign. So rev-vdW-DF2 missed our pass mark (0.2 eV and 25%, with differences under 50% off and 85% right in sign). Trends between faces are barely tested. No measured case had a halogen, a precursor or a large ligand, or was on Mo or a compound.", "That check is of clean faces. Among spectators only two values were checked, water's binding among O on Ru and CO's barrier to burning among O on Rh (with 0.44 of a layer, against the measured 0.5), and the mean absolute error was 0.18 eV (20% of the mean size) in rev-vdW-DF2, 0.33 (37%) in r²SCAN+rVV10, 0.18 (21%) in optB88-vdW and 0.27 (30%) in RPBE. These are too few for a pass.", "A lower arrangement may exist. A fragment that is no step's reactant has seldom had such a start.", "Of 161 random states and tops on covered faces, a search twice as long from another seed found one lower by over 0.1 eV for 29 (18%), by 1.12 eV at most, and only a higher one for 25. It found one for 1 of the 2 that had none.", "In 14 random cases with no spin in the narrower cells, VASP's r²SCAN+rVV10 gave the saddles' heights over their two ends within 0.008 eV of this program's on average (1.0% of their mean size), and 0.04 eV at worst."], "search": "The learned potential PET-MAD relaxed 121 starts, and then 64 changes to the lowest. Some were set aside, as two spectators came within bonding distance (60 starts); it bonded to a spectator (9 starts). Another learned potential relaxed the lowest again. DFT relaxed 5 of the proposed structures.", "reaction": "CH4(g) + SiH4(g) → SiH2CH3* + 1.5 H2(g)", "its_energy_eV": {"covered": {"rev-vdW-DF2": -0.45, "r²SCAN+rVV10": -0.61, "optB88-vdW": -0.52, "RPBE": 0.61, "range": "1.22 eV, 223% of their mean size (0.16 eV without RPBE)", "signs": "differ, but only by RPBE's"}, "clean": {"rev-vdW-DF2": -0.49, "r²SCAN+rVV10": -0.58, "optB88-vdW": -0.53, "RPBE": 0.07}}, "rise_from_the_clean_face_eV": {"rev-vdW-DF2": 0.04, "r²SCAN+rVV10": -0.03, "optB88-vdW": 0.01, "RPBE": 0.54, "range": "0.57 eV, 368% of their mean size (0.07 eV without RPBE)", "signs": "too near zero to tell"}, "in_rev-vdW-DF2": {"bonded": "Si to 1 Si", "bonded_on_the_clean_face": "Si to 1 Si", "bonds_to_the_slab_Å": {"Si5–Si(s)": [2.36]}, "own_bonds_Å": {"C1–H2": 1.1, "C1–H3": 1.1, "C1–H4": 1.1, "C1–Si5": 1.88, "Si5–H6": 1.5, "Si5–H7": 1.5}, "bader_charge_e": 0.24, "bader_charges_e": {"C1": -0.73, "H2": 0.03, "H3": 0.03, "H4": 0.05, "Si5": 2.15, "H6": -0.65, "H7": -0.64}, "work_function_eV": {"the_layer_alone": 5.37, "with_it": 5.12}, "wavenumbers_cm-1": "89 95 141 150 180 270 431 600 649 692 823 861 910 1238 1398 1411 2106 2147 2955 3027 3056", "to_the_nearest_spectators_Å": ["H2–O(l) 2.52", "H6–C(l) 2.66", "H4–O(l) 2.97"], "structure_Å": "C1 0.00 0.00 2.92; H2 -0.91 0.45 2.50; H3 -0.22 -0.24 3.98; H4 0.80 0.75 2.91; Si5 0.48 -1.59 2.05; H6 -0.66 -2.56 2.11; H7 1.66 -2.24 2.71; Si(s) 0.90 -1.49 -0.27; O(l) -2.49 2.35 2.04; C(l) -0.89 -5.13 1.47; O(l) 1.97 3.45 2.57"}, "doubts": ["Some of these results are doubtful; see the notes after them."], "notes_on_the_results": {"doubts": ["SiH2CH3*, with the layer, moves an atom of the slab by about 0.87 Å, so it doesn't simply lie on the face as that was cut.", "In rev-vdW-DF2 1 of 5 starts of SiH2CH3* didn't stay as they were. The lowest of those bonded to a spectator, or changed or pushed off one, 0.41 eV below the given state, which may be short-lived.", "The layer itself may not last. In rev-vdW-DF2 a structure of it in which two copies came within bonding distance lay 0.56 eV lower, and was set aside."]}, "run_times": ["a search for a fragment's layers with the learned potential PET-MAD (144 atoms): 4,482 s on 16 vCPUs (AMD EPYC).", "anneals by molecular dynamics, and relaxations with a learned potential, and not DFT (126 atoms): 130 s on one shared H100.", "relaxations with a learned potential, and not DFT, 2 runs (126 to 133 atoms): 2 to 3 s each on one shared H100.", "rev-vdW-DF2 relaxation of a slab in our DFT code, 10 runs (126 to 133 atoms): 177 to 1,105 s each on 16 vCPUs (AMD EPYC, Intel Xeon).", "rev-vdW-DF2 single point on a slab in our DFT code, with a search for lower electronic states, 5 runs (126 to 133 atoms): 56 to 688 s each on 16 vCPUs (AMD EPYC, Intel Xeon).", "a search for a fragment's poses with the learned potential PET-MAD (115 atoms): 295 s on 16 vCPUs (AMD EPYC).", "a search for a fragment's poses among spectators with the learned potential PET-MAD (133 atoms): 792 s on 16 vCPUs (AMD EPYC).", "r²SCAN+rVV10 single point on a slab in our DFT code, with a search for lower electronic states, 3 runs (126 to 133 atoms): 286 to 544 s each on 16 vCPUs (AMD EPYC, Intel Xeon).", "optB88-vdW single point on a slab in our DFT code, with a search for lower electronic states, 3 runs (126 to 133 atoms): 97 to 131 s each on 16 vCPUs (AMD EPYC, Intel Xeon).", "RPBE single point on a slab in our DFT code, with a search for lower electronic states, 3 runs (126 to 133 atoms): 71 to 112 s each on 16 vCPUs (AMD EPYC, Intel Xeon).", "rev-vdW-DF2 force constants of an adsorbate by finite differences in our DFT code, 2 runs (133 atoms): 266 to 781 s each on 16 vCPUs (AMD EPYC, Intel Xeon)."]}